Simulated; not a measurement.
{"formula": "CuRuO3F", "space_group": "P-1", "property": "electric field gradients and quadrupole couplings", "method": {"name": "r²SCAN+U (U = 3 eV on Cu)", "program": "dft", "known_error": "In our tests on 74 crystals, none a known magnet or with a U, 83 quadrupole couplings lay typically 10% from the measured ones, but small ones can be far off, and in four salts with nearly degenerate d orbitals Fe's Mössbauer splittings were mostly 1.6 to 3 times too large."}, "notes": ["The gradients are for atoms at rest. Vzz is the tensor's principal value of largest size. A coupling is the size of eQVzz/h, for the isotope's tabulated quadrupole moment Q (Stone, IAEA, INDC(NDS)-0833, 2021). A site's number counts its element's sites in the structure's order.", "The gradients are those of the magnetic state, whose order, uneven filling of the orbitals or slight distortion can give a site a gradient or an asymmetry that the structure's symmetry forbids. Where it makes a site's atoms differ, the largest is given. An NQR line leaves out the hyperfine field of that order, which would split it.", "The remaining notes are on the crystal's structure and ground state.", "r²SCAN+U can choose the wrong magnetic order, or give one to a crystal that really has none.", "Where Cu is beyond divalent, the gap and the moments can be false: r²SCAN with a U gave both to LaCuO₃, whose films are paramagnetic metals (Wang et al., arXiv:2504.07369, 2025)."], "caution": "Some of these results are doubtful; see the notes after them.", "values": {"sites": {"Cu": {"Vzz_1e21_V_per_m2": -13.5, "asymmetry": 0.16, "Vzz_axis": "at 87° to its shortest bond (to O)", "isotope": "63Cu", "quadrupole_coupling_size_MHz": 71.7, "highest_NQR_line_MHz": 36.0}, "Ru": {"Vzz_1e21_V_per_m2": -5.67, "asymmetry": 0.95, "isotope": "101Ru", "quadrupole_coupling_size_MHz": 63.0, "highest_NQR_line_MHz": 16.8}, "O1": {"Vzz_1e21_V_per_m2": 6.83, "asymmetry": 0.99, "isotope": "17O", "quadrupole_coupling_size_MHz": 4.22, "highest_NQR_line_MHz": 1.12}, "O2": {"Vzz_1e21_V_per_m2": 8.01, "asymmetry": 0.83, "isotope": "17O", "quadrupole_coupling_size_MHz": 4.96, "highest_NQR_line_MHz": 1.35}, "O3": {"Vzz_1e21_V_per_m2": 6.69, "asymmetry": 0.45, "isotope": "17O", "quadrupole_coupling_size_MHz": 4.14, "highest_NQR_line_MHz": 1.2}, "F": {"Vzz_1e21_V_per_m2": 10.6, "asymmetry": 0.8}}}, "structure": {"cell": {"a": 3.778, "b": 6.376, "c": 6.448, "alpha": 65.89, "beta": 86.76, "gamma": 82.18}, "sites": [["Cu", "2i", 0.2142, 0.3521, 0.2022], ["Ru", "2i", 0.2419, 0.1544, 0.7992], ["O", "2i", 0.1933, 0.4026, 0.8878], ["O", "2i", 0.2476, 0.9151, 0.141], ["O", "2i", 0.2312, 0.3258, 0.5021], ["F", "2i", 0.3297, 0.86, 0.7372]], "relaxed_in": "r²SCAN+U (U = 3 eV on Cu)", "starting_structure": "a calculated one from the Open Quantum Materials Database"}, "ground_state": {"method": "r²SCAN+U", "program": "dft", "energy_above_hull_meV_per_atom": 81, "magnetic_order": "antiferromagnetic"}, "notes_on_the_results": {"notes": ["By Löwdin's projections, Cu's d orbitals hold 9.25 electrons, and dxy + dx²−y² − (dxz + dyz)/2 − dz² is −0.64, with z along the axis of Vzz. These counts move charge from anions to cations, so they compare only between sites with like neighbours, and to about 0.03 electron. A positive imbalance makes Vzz more positive, but uneven p orbitals, which aren't counted, often outweigh it.", "Where the asymmetry is near 1, Vzz's sign and axis say little.", "The remaining notes are on the crystal's structure and ground state.", "The electrons with a U may settle in several states, and this is the lowest that a search found in this cell.", "The crystal has moments on Ru, which has no U, and in our tests on such compounds the gap in r²SCAN+U was typically a third of HSE06's.", "The ground state leaves out spin–orbit coupling, which is strong on Ru, and can change or remove the moments, and with them the order and any gap."]}, "run_times": {"this_property": ["r²SCAN+U single point with electric field gradients (24 atoms, 150 k-points, spin-polarised): 37 s on 16 vCPUs (AMD EPYC).", "r²SCAN+U single point (24 atoms, 150 k-points, spin-polarised): 43 s on 16 vCPUs (AMD EPYC).", "Together these used 21 vCPU-minutes."]}}